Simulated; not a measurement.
{"step": "MoH2Cp2* → MoH2(Cp)* + (Cp)*", "abbreviations": {"Cp": "cyclopentadienyl, C5H5"}, "face": "hexagonal MoSi₂(10-11)", "about": "Part of a network of reactions for the thermal atomic layer deposition of MoSi2 on itself. The slab was cut from the crystal at rev-vdW-DF2's lattice (a = 4.612, c = 6.600 Å), and is 6.8 Å thick, with its lowest 45% of atoms held and Si outermost. In rev-vdW-DF2 it had the lowest surface energy, by only 0.7%, of 24 endings of 6 low-index faces that aren't polar, each in its smallest cell, at chemical potentials midway between those of the film's equilibria with its two neighbouring solids. In rev-vdW-DF2's tests of this slab with Cl, CO and an adatom, a finer k-mesh than the energies' moved an energy of adsorption by up to 0.02 eV (1.5%), a wider cell (where the site was the same) by 0.02 eV (1.3%), and more held layers by 0.03 eV (2.0%), where the percentages are of those energies' mean size. The solid MoSi2 of a cycle's reactions is the usual form, against which this one's static energy is +0.028 eV an atom in rev-vdW-DF2. The film is taken to be this form of the crystal, though it may grow in another, or be amorphous.", "method": "Plane-wave PAW DFT in our DFT code. rev-vdW-DF2 made the structures and vibrations, from starts that learned potentials proposed, and r²SCAN+rVV10, optB88-vdW and RPBE are single points on those structures. optB88-vdW is close kin to rev-vdW-DF2, so their agreement shows little, and RPBE has no dispersion, so it binds large fragments too weakly. A star marks what is adsorbed. Each fragment is alone in its cell on a clean face, where a film that grows is crowded and rough. Energies are electronic, with no zero-point energy unless they say so. The slab is Mo30Si70, with its lowest 45 atoms held, in a cell of 1.78 nm² by 25 Å, with a dipole correction. Its k-mesh is 2×2 shifted for structures and 2×2 shifted for energies, which are extrapolated from a Gaussian smearing of 0.2 eV. Each energy had a search for lower electronic states. rev-vdW-DF2's also tested for a magnet, and the other methods have spin only where it found one. Wavenumbers are with the slab held still, so by the reduced mass the stretch of a bond to one of its atoms is too low, by up to about half where that atom is much the lighter. Reactants and products are each at their lowest found, and apart, from runs that aren't among those timed here. For a metal complex that any cycle doses, a whole silane, H2, O2, O3 and N2O, that is only among the forms in which it lands from the gas. Free molecules and solids were relaxed in rev-vdW-DF2 too, in cells and meshes of their own, and each method has one cutoff for them and the slab. Atoms count as bonded within 1.22 times the sum of their covalent radii plus 0.1 Å, and hollows of different stacking aren't told apart.", "search": "The learned potential PET-MAD began 32 scans, and refined the lowest, which it also tried at 24 other places. Another learned potential climbed from 32 copies of the lowest tops. DFT tried 3 of the lowest paths, and a lower one may exist. Moves between sites and conformers are taken to be faster than the step. One calculator jumped between all these structures, which is the likely cause of any warning on its trajectory's energy.", "known_errors": ["Against 15 barriers of small molecules on Ru, Rh, Ir and NiAl, derived from measurements (three are those of functionals that match molecular beams, one of them RPBE), the mean absolute error was 0.41 eV (46% of the mean size) in rev-vdW-DF2, 0.50 (55%) in r²SCAN+rVV10, 0.35 (39%) in optB88-vdW and 0.16 (18%) in RPBE. On average rev-vdW-DF2 put the 7 from the gas 0.56 eV (77%) too low, the 5 splittings on the surface 0.29 eV (31%) too low and the 3 recombinations 0.28 eV (22%) too high. In rev-vdW-DF2, 29 differences between them of over 0.2 eV (0.87 on average) were 58% off, and 86% had the right sign. So rev-vdW-DF2 missed our pass mark (0.2 eV and 25%, with differences under 50% off and 85% right in sign). RPBE met it. Trends between faces are barely tested. No measured case had a halogen, a precursor or a large ligand, or was on Mo or a silicide.", "In all 26 whole reactions that were checked against tabulated enthalpies (of metal halides, carbonyls and RuO₄), all four methods put the way from the gaseous precursor to the film too far uphill, by a mean 1.6 to 1.9 eV a molecule (47% to 57% of the mean size). Their spread doesn't show this error, and how it's shared among the steps is unknown.", "A random 162 steps were searched again on PET-MAD alone, about three times as hard and from another seed. In rev-vdW-DF2 its top was over 0.1 eV lower (about 14% of a typical barrier) in 24, and that much higher in 11. Only 10 of the lower ones were converged saddles that lead to the products, and those were at most 0.5 eV lower.", "As a test of the program alone, VASP made r²SCAN+rVV10 single points on the same structures for 1099 steps of smaller fragments without spin. Its barriers differed from our DFT code's by a mean 0.004 eV (0.6% of their mean size), and by at most 0.03."], "outcome": "The top is a saddle that was converged on DFT's forces, with a negative curvature along its mode. DFT relaxations from its two sides gave the structures before and after it. Those could stop at 0.05 eV/Å, so either may be a shelf and no true minimum. It's the highest point of a path of several stages, not all of which DFT followed.", "top_above_the_reactants_eV": {"rev-vdW-DF2": 1.19, "r²SCAN+rVV10": 1.24, "optB88-vdW": 1.22, "RPBE": 1.14, "range": "0.10 eV, 8% of their mean size (0.05 eV without RPBE)"}, "top_above_the_free_molecule_eV": {"rev-vdW-DF2": -0.05, "r²SCAN+rVV10": -0.09, "optB88-vdW": -0.13, "RPBE": 1.16, "range": "1.29 eV, 361% of their mean size (0.08 eV without RPBE)", "signs": "differ, but only by RPBE's"}, "reaction_energy_eV": {"rev-vdW-DF2": -1.62, "r²SCAN+rVV10": -1.82, "optB88-vdW": -1.4, "RPBE": -1.36, "range": "0.46 eV, 30% of their mean size (0.42 eV without RPBE)", "signs": "agree"}, "rates": {"about": "By transition-state theory, at kT/h over the highest in free energy of the top and the two sides, with no tunnelling, diffusion or count of equivalent paths. Where two fragments meet, a constant is per site, and is to be multiplied by both coverages. The adsorbate's atoms vibrate harmonically on a rigid slab, with imaginary modes and those under 50 cm⁻¹ raised to that, which understates the entropy of what is loosely bound.", "°C": [200, 300, 400], "forward": {"rev-vdW-DF2_zero_point_change_to_the_top_eV": -0.11, "rev-vdW-DF2_prefactor_over_the_top_at_300_°C_per_s": "2.1e+13", "log10_rate_constant_per_s": {"rev-vdW-DF2": [1.7, 3.8, 5.3], "r²SCAN+rVV10": [1.2, 3.4, 4.9], "optB88-vdW": [1.4, 3.6, 5.1], "RPBE": [2.3, 4.3, 5.7], "range": [1.1, 0.9, 0.8], "range_without_RPBE": [0.5, 0.4, 0.4]}}, "backward": {"rev-vdW-DF2_zero_point_change_to_the_top_eV": -0.06, "rev-vdW-DF2_prefactor_over_the_top_at_300_°C_per_s": "3.3e+13", "log10_rate_constant_per_s": {"rev-vdW-DF2": [-15.8, -10.6, -7.0], "r²SCAN+rVV10": [-18.6, -12.9, -8.9], "optB88-vdW": [-13.8, -9.0, -5.6], "RPBE": [-12.6, -8.0, -4.7], "range": [6.0, 4.9, 4.2], "range_without_RPBE": [4.8, 3.9, 3.3]}}, "from_the_gas": {"about": "Of an ideal gas that is trapped at every collision, and then either leaves or takes this step, on 15 sites a nm².", "collisions_per_site_and_s_at_10_Pa": [5300.0, 4900.0, 4500.0], "log10_chance_per_collision": {"rev-vdW-DF2": [-2.8, -2.8, -2.8], "r²SCAN+rVV10": [-2.4, -2.5, -2.5], "optB88-vdW": [-2.0, -2.2, -2.3], "RPBE": [-15.7, -13.5, -11.9], "range": [13.7, 11.3, 9.6], "range_without_RPBE": [0.8, 0.6, 0.5]}}}, "in_rev-vdW-DF2": {"apart": {"MoH2Cp2*": "H to 1 Si", "MoH2(Cp)*": "Mo to 1 Mo and 4 Si; H to 1 Mo", "(Cp)*": "C to 1 Si (×2)"}, "along_the_path": {"before": {"eV_against_the_top_on_the_structures_mesh": -0.52, "parting_Mo1–C12_Å": 2.38, "bonded": "Mo to 1 Mo and 3 Si; H to 1 Mo"}, "top": {"eV_against_the_top_on_the_structures_mesh": 0.0, "parting_Mo1–C12_Å": 3.51, "bonded": "Mo to 1 Mo and 3 Si; H to 1 Mo"}, "after": {"eV_against_the_top_on_the_structures_mesh": -1.91, "parting_Mo1–C12_Å": 5.91, "bonded": "Mo to 2 Mo and 3 Si; C to 1 Si; H to 1 Si; H to 1 Mo"}}, "at_the_top": {"bonds_to_the_slab_Å": {"Mo1–Si(s)": [2.43, 2.47, 2.76], "Mo1–Mo(s)": [3.27], "H23–Mo(s)": [2.01]}, "own_bonds_Å": {"Mo1–C2": 2.38, "Mo1–C4": 2.38, "C2–C4": 1.42, "Mo1–C6": 2.33, "C4–C6": 1.42, "Mo1–C8": 2.31, "C6–C8": 1.43, "Mo1–C10": 2.33, "C2–C10": 1.43, "C8–C10": 1.43, "C12–C14": 1.45, "C14–C16": 1.38, "C16–C18": 1.46, "C12–C20": 1.42, "C18–C20": 1.39, "Mo1–H22": 1.73, "Mo1–H23": 1.82}, "bader_charge_e": -0.1, "bader_charges_e": {"Mo1": 0.92, "C2": -0.12, "C4": -0.13, "C6": -0.13, "C8": -0.14, "C10": -0.12, "C12": -0.09, "C14": -0.07, "C16": -0.06, "C18": -0.06, "C20": -0.06}, "work_function_eV": {"clean": 5.08, "with_it": 4.69}, "d_band_centre_of_the_bonded_atoms_when_clean_eV": -0.1, "largest_move_of_a_slab_atom_Å": 0.21, "wavenumbers_cm-1": "75i 41 52 59 62 78 86 126 140 151 168 181 319 329 359 382 514 538 563 585 593 676 686 692 732 776 803 812 813 822 825 834 851 861 900 902 937 944 990 991 1002 1022 1039 1046 1053 1112 1116 1237 1239 1253 1330 1347 1353 1354 1387 1406 1411 1482 1758 3101 3111 3122 3124 3128 3131 3134 3142 3152 3154", "structure_Å": "Mo1 0.00 0.00 1.47; C2 -1.59 0.97 2.95; H3 -2.10 1.90 2.72; C4 -2.06 -0.33 2.63; H5 -2.99 -0.58 2.12; C6 -1.10 -1.28 3.08; H7 -1.17 -2.36 2.99; C8 -0.04 -0.56 3.71; H9 0.84 -0.99 4.18; C10 -0.34 0.83 3.62; H11 0.27 1.64 4.01; C12 2.65 -1.97 2.66; H13 3.02 -1.64 1.69; C14 1.81 -3.13 2.89; H15 1.34 -3.74 2.12; C16 1.76 -3.34 4.25; H17 1.22 -4.13 4.77; C18 2.57 -2.32 4.90; H19 2.74 -2.23 5.97; C20 3.11 -1.49 3.91; H21 3.78 -0.65 4.07; H22 1.54 0.74 1.75; H23 -0.07 1.71 0.85; Mo(s) 0.07 1.98 -1.13; Si(s) -1.32 -0.11 -0.94; Si(s) 0.26 -1.95 -0.03; Si(s) 1.88 0.09 -0.08"}}, "notes": ["MoH2Cp2* is taken as it lands from the gas, with no full bond from its Mo to the slab. A form with one may be much lower, and may be the one in which it lands on another face.", "Whatever has over nine atoms other than H is in a wider cell than the rest. Each energy is taken against its own cell's clean slab."], "run_times": ["a search for a fragment's poses with the learned potential PET-MAD (123 atoms): 1,763 s on 16 vCPUs (AMD EPYC).", "a search for a step's saddles with the learned potential PET-MAD (123 atoms): 4,051 s on 16 vCPUs (AMD EPYC).", "rev-vdW-DF2 search for a saddle and its ends in our DFT code, with the learned potential PET-MAD choosing the steps (123 atoms): 3,244 s on 16 vCPUs (AMD EPYC).", "rev-vdW-DF2 relaxation of a slab in our DFT code (100 atoms): 159 s on 16 vCPUs (Intel Xeon).", "rev-vdW-DF2 single point on a slab in our DFT code, with a search for lower electronic states, 3 runs (100 to 123 atoms): 22 to 548 s each on 16 vCPUs (AMD EPYC, Intel Xeon).", "r²SCAN+rVV10 single point on a slab in our DFT code, with a search for lower electronic states, 2 runs (100 to 123 atoms): 117 to 133 s each on 16 vCPUs (AMD EPYC).", "optB88-vdW single point on a slab in our DFT code, with a search for lower electronic states, 2 runs (100 to 123 atoms): 34 to 120 s each on 16 vCPUs (AMD EPYC, Intel Xeon).", "RPBE single point on a slab in our DFT code, with a search for lower electronic states, 2 runs (100 to 123 atoms): 27 to 113 s each on 16 vCPUs (AMD EPYC, Intel Xeon).", "searches for saddles and their ends with a learned potential, and not DFT (123 atoms): 44 s on one shared H100.", "rev-vdW-DF2 force constants of an adsorbate by finite differences in our DFT code, 4 runs (123 atoms): 815 to 3,640 s each on 16 vCPUs (AMD EPYC, Intel Xeon)."]}